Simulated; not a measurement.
{"formula": "CaAlSiO4F", "space_group": "C2/c", "property": "self-trapping of a carrier as a small polaron", "of": {"carrier": "electron"}, "method": {"name": "r²SCAN supercell at one k-point, searched from several distortions in PBEsol, with the carrier's self-interaction avoided by taking its energy from an orbital of the distorted, neutral cell and its forces from a run with a twentieth of it", "program": "VASP 6.6.1, with our DFT code for the permittivities", "known_error": "In 34 cases in oxides and halides, of which only three were free holes, it agreed with measurement on whether a carrier traps itself."}, "notes": ["A starting distortion around a single atom was calculated for Ca, and for no other element.", "Only a few of the crystal's bonds and sites were distorted, so a trap elsewhere isn't ruled out.", "The remaining notes are on the crystal's structure and ground state.", "The gap in r²SCAN is typically 20 to 30% too narrow, by our tests."], "values": {"trapping_energy_eV": 0.0}, "structure": {"cell": {"a": 6.445, "b": 8.503, "c": 6.923, "beta": 114.81}, "sites": [["Ca", "4e", 0, 0.3356, 0.25], ["Al", "4a", 0, 0, 0], ["Si", "4e", 0, 0.6855, 0.25], ["O", "8f", 0.0981, 0.2054, 0.6113], ["O", "8f", 0.196, 0.4345, 0.9075], ["F", "4e", 0, 0.0676, 0.25]], "relaxed_in": "r²SCAN", "starting_structure": "a measured one from the Crystallography Open Database"}, "ground_state": {"method": "r²SCAN", "program": "our DFT code", "energy_above_hull_meV_per_atom": 0, "magnetic_order": "none"}, "notes_on_the_results": {"notes": ["The supercell has 80 atoms, and its images lie 9.8 Å apart. In that cell, at one mean-value k-point, away from Γ, VASP relaxed two starting distortions with PBEsol, in which none bound the electron, and then the likeliest of them with r²SCAN. In r²SCAN, at that k-point, the undistorted cell's lowest empty orbital is 45% on O, 35% on Ca and 10% on Al, counting only what lies within spheres about the atoms, which would miss much of it if it is s-like.", "No self-trapped electron was found. From the likeliest starting structure it spread too far to count as localised in both functionals, even when the forces that it exerts on the atoms were artificially increased. So the trapping energy is given as 0. A large polaron, wider than the cell, isn't ruled out."]}, "run_times": {"this_property": ["Our DFT code, r²SCAN single point (16 atoms, 63 k-points): 8 s on 4 vCPUs (AMD EPYC).", "Our DFT code, r²SCAN DFPT Γ-point phonons, permittivity and Born charges with their ground state (16 atoms, 63 k-points, further k-points of its own for the field's response): 32 s on 16 vCPUs (AMD EPYC).", "pydefect, finite-size charge corrections, 2 runs: 1 to 2 s each on 4 vCPUs (AMD EPYC)."]}}